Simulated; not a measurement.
{"formula": "Ni2SeS", "space_group": "Cmm2", "property": "plasma frequency and Fermi velocity", "method": {"name": "r²SCAN", "program": "The DFT code and BoltzTraP2 26.3.1", "known_error": "In our tests on 28 metals, its plasma frequencies missed the measured ones by 13% in the median and were mostly too high, most of all in the magnets Fe and FeSn, at 1.7 and 2.6 times the measured."}, "notes": ["BoltzTraP2 interpolated the bands from 596 irreducible k-points. The sums over the Fermi surface are at 300 K, without spin–orbit coupling. The plasma frequency is Drude's, unscreened. All electrons are taken to have one mean free path λ, which isn't calculated. Correlations that make electrons heavier are left out."], "values": {"plasma_frequency_eV": 3.49, "rms_fermi_velocity_1e5_m_per_s": 2.76, "resistivity_times_mean_free_path_1e-16_ohm_m2": 12.1, "lowest_plasma_frequency_eV": 3.38, "highest_plasma_frequency_eV": 3.69, "resistivity_times_mean_free_path_along_best_axis_1e-16_ohm_m2": 10.8, "resistivity_times_mean_free_path_along_worst_axis_1e-16_ohm_m2": 13.2}, "structure": {"cell": {"a": 7.246, "b": 7.423, "c": 5.175}, "sites": [["Ni", "2a", 0, 0, 0], ["Ni", "2a", 0, 0, 0.4963], ["Ni", "4c", 0.25, 0.25, 0.0201], ["Se", "4d", 0.2665, 0, 0.748], ["S", "4e", 0, 0.2383, 0.2512]], "relaxed_in": "r²SCAN", "starting_structure": "a calculated one from the Open Quantum Materials Database"}, "ground_state": {"method": "r²SCAN", "program": "dft", "energy_above_hull_meV_per_atom": 91, "magnetic_order": "none"}, "notes_on_the_results": {"notes": ["The plasma frequency is 3.69 eV along a, 3.40 along b and 3.38 along c, with a root mean square of 3.49. On their own k-mesh, these sums have 1.06 states per eV and atom at the Fermi level.", "The resistivity times λ is 10.8 × 10⁻¹⁶ Ω m² along a, 12.7 along c and 13.2 along b, with a harmonic mean of 12.1."]}, "run_times": {"this_property": ["r²SCAN single point with band energies (8 atoms, 320 k-points, bands at 111 k-points): 38 s on 4 vCPUs (AMD EPYC).", "r²SCAN single point with band energies, 4 runs (8 atoms, 320 k-points): from 22 s (bands at 320 k-points) to 33 s (bands at 596 k-points) on 16 vCPUs (AMD EPYC), summing to 1.7 min.", "BoltzTraP2, band interpolation and Boltzmann transport, 3 runs (8 atoms, 7 bands): from 4 s (111 irreducible k-points) to 5 s (596 irreducible k-points) on 4 vCPUs (Intel Xeon), summing to 13 s.", "Together these used 31 vCPU-minutes."]}}